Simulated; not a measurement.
{"formula": "ZrCo3B2", "space_group": "P6/mmm", "property": "shifts of the vibrations at Γ with pressure", "method": {"name": "harmonic modes at Γ, from force constants by perturbation theory in r²SCAN, in cells with 2% less and more volume, with the shape and atoms relaxed", "program": "The DFT code, with our own scripts for the modes and their slopes", "known_error": "In our only test on a metal, Sb, the slope was nearly twice the measured one, while in 14 insulators without moments, half of 62 measured slopes, all under 10 cm⁻¹ per GPa, were met within 0.4."}, "notes": ["A Grüneisen parameter is −d ln ν/d ln V, and a slope is that times the frequency over the bulk modulus, both at zero pressure and 0 K.", "In our tests, two codes' Grüneisen parameters differed by up to 0.15 for lines above 170 cm⁻¹, and mostly by up to 0.4 for those from 90 to 150, and none under 90 was compared. For a line near 90 cm⁻¹ that pressure softens fast, they were −5.9 and −4.4.", "In our tests on 20 non-magnetic metals in r²SCAN, 1.5 times the k-points along each axis changed the highest line's Grüneisen parameter by 3% or less in 18, and by 10 and 14% in the other two.", "The k-points can move a metal's low modes far: in our tests a denser mesh raised one by half in one metal, and made a large imaginary one real in another.", "The remaining notes are on the crystal's structure and ground state.", "A real form can lie above another if it is made at high pressure or temperature. DFT can also misrank two forms, as r²SCAN puts rutile above anatase, and hcp Co above bcc.", "r²SCAN puts the magnetic metals Cr, Fe and Co too low in energy beside many of their compounds, so one that has been made can seem unstable, most of all where that element is among its competing phases."], "caution": "Some of these results are doubtful; see the notes after them.", "values": {"highest_mode_slope_cm-1_per_GPa": 4.7, "highest_mode_gruneisen_parameter": 1.88, "least_gruneisen_parameter_of_modes_from_50_cm-1": 1.1, "modes": [{"frequency_cm-1": 148, "symmetry": "B1u", "allowed_in": "neither Raman nor infrared", "gruneisen_parameter": 1.1, "slope_cm-1_per_GPa": 0.6, "kinetic_energy_and_motion": "Co 100%"}, {"frequency_cm-1": 163, "symmetry": "A2u", "allowed_in": "infrared", "gruneisen_parameter": 1.7, "slope_cm-1_per_GPa": 1.1, "kinetic_energy_and_motion": "Zr 68%, Co 27%"}, {"frequency_cm-1": 172, "symmetry": "E1u", "allowed_in": "infrared", "gruneisen_parameter": 2.89, "slope_cm-1_per_GPa": 1.9, "kinetic_energy_and_motion": "Zr 68%, Co 31%"}, {"frequency_cm-1": 218, "symmetry": "E2u", "allowed_in": "neither Raman nor infrared", "gruneisen_parameter": 2.22, "slope_cm-1_per_GPa": 1.9, "kinetic_energy_and_motion": "Co 100%"}, {"frequency_cm-1": 305, "symmetry": "E1u", "allowed_in": "infrared", "gruneisen_parameter": 1.1, "slope_cm-1_per_GPa": 1.3, "kinetic_energy_and_motion": "Co 74%, B 26%"}, {"frequency_cm-1": 407, "symmetry": "E1u", "allowed_in": "infrared", "gruneisen_parameter": 2.44, "slope_cm-1_per_GPa": 3.8, "kinetic_energy_and_motion": "B 65%, Co 34%; stretches Co–B"}, {"frequency_cm-1": 421, "symmetry": "B2u", "allowed_in": "neither Raman nor infrared", "gruneisen_parameter": 1.73, "slope_cm-1_per_GPa": 2.8, "kinetic_energy_and_motion": "Co 100%"}, {"frequency_cm-1": 524, "symmetry": "E2g", "allowed_in": "Raman", "gruneisen_parameter": 1.5, "slope_cm-1_per_GPa": 3.0, "kinetic_energy_and_motion": "B 100%; stretches Co–B"}, {"frequency_cm-1": 605, "symmetry": "A2u", "allowed_in": "infrared", "gruneisen_parameter": 2.28, "slope_cm-1_per_GPa": 5.3, "kinetic_energy_and_motion": "B 88%; stretches Co–B"}, {"frequency_cm-1": 659, "symmetry": "B1g", "allowed_in": "neither Raman nor infrared", "gruneisen_parameter": 1.88, "slope_cm-1_per_GPa": 4.7, "kinetic_energy_and_motion": "B 100%; stretches Co–B"}], "bulk_modulus_GPa": 262, "percent_change_of_axes_for_1_percent_of_volume": {"a": 0.32, "c": 0.37}}, "structure": {"cell": {"a": 4.834, "c": 3.008}, "sites": [["Zr", "1a", 0, 0, 0], ["Co", "3g", 0.5, 0, 0.5], ["B", "2c", "1/3", "2/3", 0]], "relaxed_in": "r²SCAN", "starting_structure": "a calculated one from the Materials Project"}, "ground_state": {"method": "r²SCAN", "program": "dft", "energy_above_hull_meV_per_atom": 57, "magnetic_order": "none"}, "notes_on_the_results": {"notes": ["If it's really a metal, free electrons largely hide the infrared lines.", "Its harmonic spectrum, by frozen waves, has a mode of 90i cm⁻¹ at A, so the crystal may distort at 0 K, and all of this is for the undistorted structure.", "The remaining notes are on the crystal's structure and ground state.", "Another structure of this formula, one from the Materials Project in space group R-3m, lies 10 meV per atom below the crystal."]}, "run_times": {"this_property": ["r²SCAN relaxation in a fixed cell, 5 runs (6 atoms, 1,600 k-points, 1 step): 18 to 19 s each on 4 vCPUs (Intel Xeon), summing to 91 s.", "r²SCAN DFPT Γ-point phonons with their ground state, 3 runs (6 atoms, 1,600 k-points): 2.4 to 3.2 min each on 16 vCPUs (AMD EPYC), summing to 8.1 min.", "Together these used 2.3 vCPU-hours."]}}